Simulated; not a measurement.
{"formula": "Ti2TaNb", "space_group": "Cmcm", "property": "relaxed structure and formation energy", "method": {"name": "r²SCAN", "program": "dft", "known_error": "On alloys and other crystals with few anions or none in our tests, it missed measured formation enthalpies by 0.05 eV per atom and volumes by 1.5% on average. Its competing phases and elements may have used any of our builds. Put on one zero, their energies agreed within 0.13 meV per atom in nine of ten, but about one magnetic run in fifty ended in another state."}, "notes": ["A learned potential took the relaxation's first steps, and DFT finished it. No distortion of lower symmetry was looked for, except any that an order of spins or orbitals brings, so the crystal may be unstable against one.", "The values with spin–orbit coupling rest on a further run, with no atom moved and the spins started along c. All the others leave it out.", "The hull is built from a list of measured and predicted phases of these elements, in the same method. Most of those were relaxed by a learned potential and then loosely by DFT, which in a few left the potential's cell as it was.", "In our tests the cohesive energies of 22 transition metals missed by 0.4 eV per atom on average, and a compound carries its elements' errors in proportion.", "The states at the Fermi level are averaged over about 0.1 eV.", "The formation energy is relative to ω-Ti (lower in r²SCAN than its usual form), bcc Ta and bcc Nb.", "r²SCAN can give a metal moments that are too large, or that the real one lacks, and can choose the wrong order."], "caution": "Some of these results are doubtful; see the notes after them.", "structure": {"cell": {"a": 9.525, "b": 8.85, "c": 3.361}, "sites": [["Ti", "8g", 0.2518, 0.1249, 0.25], ["Ta", "4c", 0, 0.3722, 0.25], ["Nb", "4c", 0, 0.8785, 0.25]], "relaxed_in": "r²SCAN", "before_relaxation": {"source": "a calculated one from the Alexandria database", "space_group": "Cmcm", "cell": {"a": 9.281, "b": 9.289, "c": 3.265}, "sites": [["Ti", "8g", 0.2484, 0.1252, 0.25], ["Ta", "4c", 0, 0.3744, 0.25], ["Nb", "4c", 0, 0.8756, 0.25]]}}, "values": {"formation_energy_eV_per_atom": 0.057, "energy_above_hull_meV_per_atom": 60, "cohesive_energy_eV_per_atom": 5.88, "band_gap_eV": 0.0, "states_at_fermi_level_per_eV_per_atom": 1.24, "unenhanced_sommerfeld_coefficient_mJ_per_K2_per_mol_of_atoms": 2.93, "density_g_per_cm3": 8.66, "volume_Å3_per_atom": 17.71, "magnetic_order": "ferromagnetic", "kind_of_order_is_decided_in_this_method": true, "net_moment_μB_per_formula_unit": 2.06, "formation_energy_with_spin_orbit_eV_per_atom": 0.055, "band_gap_with_spin_orbit_eV": 0.0, "states_at_fermi_level_with_spin_orbit_per_eV_per_atom": 1.26, "dimensions_of_bonding": 3, "is_polar": false, "nearest_neighbours_Å": {"Nb–Nb": 2.73, "Ta–Nb": 2.78, "Ti–Ti": 2.78}, "neighbours": {"Ti": "6 Ti (4 at 2.78 and 2 at 3.36 Å), 4 Ta (2 at 2.90 and 2 at 3.25 Å) and 4 Nb (2 at 2.93, 1 at 3.24 and 1 at 3.26 Å)", "Ta": "2 Nb at 2.78 Å, 4 Ta (2 at 2.82 and 2 at 3.36 Å) and 8 Ti (4 at 2.90 and 4 at 3.25 Å)", "Nb": "4 Nb (2 at 2.73 and 2 at 3.36 Å), 2 Ta at 2.78 Å and 8 Ti (4 at 2.93, 2 at 3.24 and 2 at 3.26 Å)"}, "lowest_mixture_of_other_formulas": [{"formula": "Ti", "share_of_atoms": 0.5}, {"formula": "Ta2Nb3", "space_group": "C2/m", "share_of_atoms": 0.417, "formation_energy_eV_per_atom": -0.005, "structure_is_by_analogy": true}, {"formula": "Ta", "space_group": "P-42_1m", "share_of_atoms": 0.083, "formation_energy_eV_per_atom": -0.01, "lies_below_the_elements_reference": true, "structure_is_from": "the Materials Project"}], "energy_above_that_mixture_meV_per_atom": 60}, "notes_on_the_results": {"notes": ["Without a learned potential's first steps, DFT ends in a similar structure, which isn't clearly lower.", "Another structure of this formula, one from OQMD in space group F-43m, lies 17 meV per atom below the crystal. That structure has a formation energy of 0.040 eV per atom and 17.7 Å³ per atom, and is listed with 4 atoms in its primitive cell. On its own mesh of k-points, that structure's gap is zero in r²SCAN."]}, "run_times": {"relaxation_and_ground_state": ["The learned potential PET-MAD, first guess at the structure, which DFT may not use (8 atoms): 12 s on 4 vCPUs (AMD EPYC).", "r²SCAN single point, 23 runs: from 9 s (8 atoms, 64 k-points, spin-polarised) to 51 s (8 atoms, 224 k-points, spin-polarised, light settings) on 4 vCPUs, summing to 9.9 min.", "r²SCAN single point, 15 runs (spin-polarised): from 15 s (16 atoms, 112 k-points, light settings) to 71 s (32 atoms, 160 k-points) on 16 vCPUs (AMD EPYC), summing to 6.0 min.", "r²SCAN relaxation, 18 runs: from 9 s (8 atoms, 288 k-points, 7 steps) to 3.2 min (16 atoms, 128 k-points, spin-polarised, 8 steps) on 16 vCPUs, summing to 13 min.", "r²SCAN relaxation (8 atoms, 96 k-points, 4 steps): 9 s on 4 vCPUs (AMD EPYC).", "r²SCAN single point (8 atoms, 224 k-points, spin-polarised, light settings): 1.9 min on 4 vCPUs (AMD EPYC).", "r²SCAN single point (16 atoms, 112 k-points, spin-polarised, light settings): 30 s on 16 vCPUs (AMD EPYC).", "r²SCAN relaxation (8 atoms, 288 k-points, spin-polarised, 9 steps): 3.4 min on 16 vCPUs (AMD EPYC).", "r²SCAN single point with band energies (8 atoms, 640 k-points, bands at 247 k-points, spin-polarised): 13 s on 16 vCPUs (AMD EPYC).", "r²SCAN single point with density of states (8 atoms, 150 k-points, 1,200-point k-mesh for the density of states, spin-polarised): 13 s on 16 vCPUs (AMD EPYC).", "r²SCAN+SOC single point with density of states (8 atoms, 150 k-points, 1,200-point k-mesh for the density of states): 32 s on 16 vCPUs (AMD EPYC).", "Together these used 7.2 vCPU-hours."]}}